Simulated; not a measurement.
{"material": "amorphous SiO₂/largely crystalline HfO₂ with an oxide layer of 50% Mg and 50% Tm, at 3.6×10¹⁴ cations/cm²", "family": "thinner and thicker dipole layers between amorphous silica and largely crystalline hafnia", "design": {"dopant": "Mg", "codopant": "Tm", "share": 50, "cations": 4}, "added_cations_1e14_per_cm2": {"Mg": 1.81, "Tm": 1.81}, "method": "Learned potentials made this structure. NEP89 quenched the two films, and PET-MAD relaxed them, and then, with every mass set to 25 u, melted the middle of the stack at 5000 K, held it at 3200 K for 4.5 ps, cooled it to 1400 K in 9 ps and then to 100 K, and relaxed it. r²SCAN in our DFT code at 500 eV (PAW, Γ point, dipole correction) then relaxed it for up to 12 steps, towards 0.12 eV/Å. Atoms tagged 0 stayed where the potentials put them, and those tagged 2 moved as one body. The undoped stacks' and crystalline oxides' values were calculated beforehand in our DFT code, with the same PAW files. A threshold shift is the vacuum step of a blank, which is the same stack with a layer of HfO₂, less this stack's. The learned potential is poor for open 4f shells, so it melted Lu in place of Tm, and only the DFT relaxation tells the two apart. There Tm is trivalent, with its 4f electrons held in the core, so their levels are left out of the gap. The blank's layer has as many cations as this one. What HSE06 adds to the blank is taken from a blank with eight. No cell was tested for whether bonds still join the silica to the hafnia.", "check_against_measurements": "At this dose the method failed its check. With La, Al and Y, mean shifts from the blank were 0.165 V off, where predicting no shift gives 0.166, though the three came out in the measured order. From the stack with no layer, which wasn't the check's zero, they were 0.05 V off. The measured values were interpolated or scaled from other doses, and the other elements and quantities are unchecked at this one. Measured with Mg alone, in other stacks: −0.2 V (Ritzenthaler et al., ICICDT 2015) and −0.5 V (Sato et al., VLSI Symposium 2008), both at unknown doses. No measured shift was compared for Tm.", "limits": "There is no silicon channel, gate metal or fixed charge, and the layer was put at the interface by hand. The potentials have no explicit long-range electrostatics. PET-MAD's energies favour large dipoles more than r²SCAN's do, so it probably exaggerates differences between layers. The slab's free faces can set its gap. The melt's height is fixed by an assumed volume for each oxide, which the added thickness mostly repeats.", "note": "This is one small glass. Its step scatters from glass to glass by 0.6 to 1.2 V, depending on the layer, so only the mean of many is a prediction. A state's shares are as our DFT code divides it among the atoms, and another division would give other shares.", "caution": "Some of these results are doubtful; see the notes after them.", "zero_of_the_shifts": "The blank only adds HfO₂ to HfO₂, which should shift nothing, yet its vacuum step lies 0.21 ± 0.05 V from that of the stack with no layer, for an unknown cause. So the zero of these shifts is unsure by about that much, and those from the blank were mostly more negative than the measured ones.", "threshold_shift_of_all_cells_V": {"mean": -0.26, "standard_error": 0.084, "cells": 127, "mean_from_the_stack_with_no_layer": -0.047}, "r2SCAN": {"vacuum_step_hafnia_less_silica_eV": -1.163, "slab_gap_eV": 3.8, "highest_filled_state_shares": {"O": 0.94, "Si": 0.04, "Hf": 0.0, "Mg": 0.01, "Tm": 0.01}, "lowest_empty_state_shares": {"O": 0.4, "Si": 0.0, "Hf": 0.6, "Mg": 0.0, "Tm": 0.0}, "threshold_shift_V": -0.712, "largest_force_left_eV_per_angstrom": 0.034, "dopants": {"Mg": {"effective_coordination_number": 3.9, "oxygen_bond_angstrom": 2.012, "share_of_its_oxygens_on_Si": 1.0, "share_of_its_oxygens_on_Hf": 0.25}, "Tm": {"effective_coordination_number": 4.6, "oxygen_bond_angstrom": 2.153, "share_of_its_oxygens_on_Si": 0.7, "share_of_its_oxygens_on_Hf": 0.8}}, "Si_O_Si_bridges": 37, "oxygens_on_one_Si": 22, "O_O_bonds": 0}, "structure_from_the_learned_potentials": {"cell_angstrom": [10.5, 10.5, 28.0], "elements": "O Si Si Si O O O Si O O O Si Si O Si O Si Si Si O Si O O Si O O O Si Si O O O O O Si O O Si O O Si O O O O Si O O Si O O O O Si O Si O O O Si Si O O Si O O O O O O O O Hf O O Hf O O O O Hf O O Hf Hf O Hf O O O Hf O Hf O O O O O Hf O Hf O O O Hf O O Hf O O Hf Hf O O Hf O O O O Hf Hf O O O O Hf O Hf O O Hf O O O Hf O O O Hf O Hf O O Hf Mg O O O O O Tm Mg Tm", "tags": "111000111110010001101110010110011100010110000011001010110000011100100001212122111212211222111112212121112212111121222211221111222212112222221121111111111", "positions_angstrom": [[3.7, 2.414, 12.443], [4.231, 3.782, 11.719], [6.484, 7.261, 9.4], [1.159, 3.825, 6.189], [6.919, 7.622, 6.205], [6.469, 1.469, 6.426], [10.2, 4.322, 10.247], [10.368, 4.415, 11.878], [5.399, 8.113, 16.442], [7.672, 10.479, 11.454], [4.157, 9.946, 11.474], [8.874, 3.632, 6.515], [10.361, 4.846, 8.69], [3.076, 6.828, 16.907], [3.841, 4.795, 5.993], [1.033, 4.197, 7.776], [7.846, 0.888, 7.104], [7.335, 1.003, 10.217], [4.812, 9.912, 9.955], [4.77, 3.497, 5.594], [2.595, 9.535, 11.876], [10.126, 0.821, 10.581], [9.201, 6.589, 14.562], [8.081, 8.376, 7.089], [1.217, 0.791, 8.426], [0.214, 3.005, 12.64], [1.856, 8.238, 7.607], [9.324, 7.502, 15.883], [0.545, 10.447, 9.674], [8.982, 2.022, 6.808], [10.392, 9.069, 9.058], [5.806, 4.082, 11.987], [5.621, 8.506, 10.131], [2.652, 7.988, 12.261], [2.26, 1.358, 7.323], [3.602, 4.779, 7.592], [3.718, 9.927, 8.816], [4.533, 6.761, 16.151], [2.317, 4.683, 5.401], [7.804, 2.428, 10.779], [3.332, 1.278, 13.573], [7.567, 8.204, 8.648], [1.594, 2.268, 6.174], [10.159, 4.002, 5.563], [4.715, 6.122, 5.671], [6.066, 3.047, 6.477], [0.857, 5.535, 12.467], [5.688, 0.759, 10.029], [0.318, 7.854, 8.082], [0.245, 6.421, 8.856], [1.741, 9.805, 10.588], [8.157, 9.908, 6.547], [2.298, 0.145, 13.035], [4.162, 3.597, 8.534], [6.838, 9.676, 14.471], [8.619, 5.124, 14.116], [7.372, 3.883, 5.953], [3.384, 2.216, 8.135], [7.768, 0.681, 8.689], [3.17, 9.232, 7.44], [5.41, 7.195, 6.681], [3.961, 3.825, 10.121], [6.966, 6.099, 10.348], [8.253, 10.284, 15.051], [5.585, 6.609, 8.196], [2.811, 0.039, 6.547], [0.247, 7.257, 16.72], [9.612, 7.793, 6.961], [8.996, 4.578, 7.837], [4.389, 8.449, 6.749], [5.712, 3.369, 8.049], [7.037, 5.117, 14.337], [4.215, 0.025, 22.171], [1.318, 8.688, 18.754], [5.688, 0.026, 20.786], [2.717, 1.611, 17.009], [2.923, 8.783, 22.543], [8.208, 7.024, 20.592], [9.246, 9.048, 15.444], [3.478, 10.017, 16.586], [8.54, 3.42, 18.51], [8.211, 3.525, 20.593], [3.525, 3.61, 17.531], [4.216, 3.526, 22.174], [6.8, 5.278, 21.077], [3.652, 5.115, 12.5], [10.128, 7.001, 18.687], [5.683, 7.027, 20.784], [0.116, 1.775, 22.594], [0.116, 8.777, 22.596], [5.356, 10.315, 15.913], [4.253, 6.478, 14.571], [5.655, 3.489, 17.776], [1.113, 3.109, 16.678], [1.826, 7.99, 14.77], [2.962, 0.027, 20.585], [5.363, 8.774, 22.599], [9.335, 9.22, 18.513], [9.467, 3.525, 22.174], [2.541, 2.007, 14.816], [1.549, 5.28, 21.072], [8.351, 7.122, 17.123], [9.395, 1.505, 18.445], [1.834, 1.5, 18.814], [1.553, 1.778, 21.07], [0.432, 7.029, 20.781], [4.677, 0.486, 14.097], [6.803, 1.776, 21.079], [7.445, 0.218, 16.503], [1.079, 0.063, 16.687], [2.278, 6.502, 13.51], [7.782, 0.036, 18.51], [5.687, 3.527, 20.787], [1.329, 5.664, 18.818], [1.552, 8.778, 21.069], [0.436, 0.027, 20.78], [0.114, 5.277, 22.596], [5.361, 5.277, 22.599], [9.41, 5.17, 18.56], [2.082, 4.901, 17.193], [9.465, 7.026, 22.173], [8.214, 0.02, 20.593], [5.333, 5.557, 16.884], [6.659, 8.934, 18.934], [7.37, 3.453, 16.912], [0.381, 0.084, 18.527], [2.96, 3.528, 20.589], [9.47, 0.024, 22.173], [8.174, 5.278, 22.547], [8.176, 1.778, 22.548], [5.63, 5.82, 13.162], [2.92, 5.282, 22.543], [4.894, 1.595, 16.874], [6.687, 4.919, 18.973], [6.801, 8.776, 21.077], [2.956, 7.036, 20.587], [0.435, 3.528, 20.781], [2.924, 1.779, 22.542], [4.212, 7.028, 22.172], [5.364, 1.776, 22.599], [1.938, 8.652, 16.584], [6.227, 7.52, 12.688], [8.174, 8.776, 22.549], [0.815, 3.354, 14.676], [9.234, 1.315, 12.184], [6.816, 1.945, 18.945], [8.838, 4.837, 12.454], [1.8, 5.025, 15.066], [8.942, 0.859, 14.127], [9.495, 4.041, 14.915], [6.56, 6.94, 18.145], [7.436, 4.307, 10.866], [6.136, 9.53, 12.505]]}, "structure_after_r2SCAN": {"cell_angstrom": [10.5, 10.5, 28.0], "elements": "O Si Si Si O O O Si O O O Si Si O Si O Si Si Si O Si O O Si O O O Si Si O O O O O Si O O Si O O Si O O O O Si O O Si O O O O Si O Si O O O Si Si O O Si O O O O O O O O Hf O O Hf O O O O Hf O O Hf Hf O Hf O O O Hf O Hf O O O O O Hf O Hf O O O Hf O O Hf O O Hf Hf O O Hf O O O O Hf Hf O O O O Hf O Hf O O Hf O O O Hf O O O Hf O Hf O O Hf Mg O O O O O Tm Mg Tm", "tags": "111000111110010001101110010110011100010110000011001010110000011100100001212122111212211222111112212121112212111121222211221111222212112222221121111111111", "positions_angstrom": [[3.612, 2.539, 12.407], [4.223, 3.874, 11.695], [6.408, 7.345, 9.416], [1.159, 3.825, 6.189], [6.919, 7.622, 6.205], [6.469, 1.469, 6.426], [10.21, 4.317, 10.213], [10.382, 4.551, 11.818], [5.431, 8.257, 16.225], [7.814, 10.682, 11.505], [4.081, 10.094, 11.422], [8.874, 3.632, 6.515], [10.361, 4.846, 8.69], [3.126, 6.949, 16.717], [3.841, 4.795, 5.993], [1.033, 4.197, 7.776], [7.846, 0.888, 7.104], [7.436, 1.101, 10.21], [4.796, 10.0, 9.95], [4.77, 3.497, 5.594], [2.562, 9.611, 11.857], [10.088, 0.916, 10.486], [9.242, 6.841, 14.379], [8.081, 8.376, 7.089], [1.217, 0.791, 8.426], [0.198, 3.15, 12.6], [1.856, 8.238, 7.607], [9.353, 7.738, 15.717], [0.508, 10.475, 9.65], [8.982, 2.022, 6.808], [10.392, 9.069, 9.058], [5.792, 4.112, 11.974], [5.579, 8.598, 10.079], [2.692, 8.062, 12.185], [2.26, 1.358, 7.323], [3.602, 4.779, 7.592], [3.718, 9.927, 8.816], [4.578, 6.885, 15.937], [2.317, 4.683, 5.401], [7.835, 2.576, 10.656], [3.256, 1.397, 13.52], [7.567, 8.204, 8.648], [1.594, 2.268, 6.174], [10.159, 4.002, 5.563], [4.715, 6.122, 5.671], [6.066, 3.047, 6.477], [0.861, 5.711, 12.292], [5.765, 0.776, 10.149], [0.318, 7.854, 8.082], [0.245, 6.421, 8.856], [1.668, 9.857, 10.597], [8.157, 9.908, 6.547], [2.247, 0.23, 13.009], [4.162, 3.597, 8.534], [6.953, 10.119, 14.33], [8.583, 5.403, 13.957], [7.372, 3.883, 5.953], [3.384, 2.216, 8.135], [7.768, 0.681, 8.689], [3.17, 9.232, 7.44], [5.41, 7.195, 6.681], [3.958, 3.849, 10.097], [6.692, 6.247, 10.562], [8.372, 10.6, 14.981], [5.585, 6.609, 8.196], [2.811, 0.039, 6.547], [0.26, 7.483, 16.572], [9.612, 7.793, 6.961], [8.996, 4.578, 7.837], [4.389, 8.449, 6.749], [5.712, 3.369, 8.049], [6.996, 5.499, 14.065], [4.263, 0.205, 22.003], [1.36, 8.855, 18.603], [5.736, 0.206, 20.618], [2.764, 1.756, 16.882], [2.971, 8.962, 22.375], [8.256, 7.204, 20.423], [9.29, 9.289, 15.288], [3.535, 10.186, 16.463], [8.568, 3.613, 18.333], [8.259, 3.705, 20.424], [3.541, 3.764, 17.314], [4.263, 3.706, 22.005], [6.847, 5.458, 20.909], [3.652, 5.281, 12.318], [10.159, 7.199, 18.539], [5.73, 7.206, 20.615], [0.164, 1.955, 22.426], [0.164, 8.957, 22.428], [5.414, 10.499, 15.803], [4.271, 6.547, 14.38], [5.687, 3.679, 17.589], [1.045, 3.258, 16.647], [1.86, 8.108, 14.654], [3.01, 0.206, 20.417], [5.411, 8.954, 22.431], [9.37, 9.391, 18.381], [9.515, 3.705, 22.006], [2.473, 2.126, 14.758], [1.597, 5.46, 20.904], [8.355, 7.34, 16.924], [9.44, 1.689, 18.3], [1.877, 1.657, 18.678], [1.6, 1.957, 20.902], [0.479, 7.209, 20.613], [4.64, 0.647, 14.01], [6.85, 1.956, 20.911], [7.534, 0.461, 16.408], [1.123, 0.217, 16.543], [2.273, 6.575, 13.422], [7.82, 0.223, 18.383], [5.735, 3.706, 20.618], [1.362, 5.84, 18.646], [1.6, 8.958, 20.901], [0.484, 0.207, 20.612], [0.162, 5.457, 22.428], [5.409, 5.457, 22.431], [9.43, 5.372, 18.369], [2.074, 5.04, 17.021], [9.513, 7.206, 22.005], [8.261, 0.2, 20.425], [5.386, 5.706, 16.706], [6.68, 9.126, 18.759], [7.396, 3.604, 16.728], [0.413, 0.26, 18.369], [3.008, 3.708, 20.421], [9.518, 0.203, 22.004], [8.222, 5.458, 22.379], [8.224, 1.958, 22.38], [5.627, 6.14, 12.803], [2.968, 5.462, 22.374], [4.944, 1.751, 16.751], [6.738, 5.078, 18.799], [6.849, 8.956, 20.908], [3.004, 7.215, 20.419], [0.483, 3.708, 20.613], [2.972, 1.959, 22.374], [4.26, 7.208, 22.004], [5.412, 1.956, 22.431], [2.005, 8.802, 16.446], [6.077, 7.955, 12.718], [8.222, 8.955, 22.381], [0.613, 3.385, 14.685], [9.354, 1.482, 12.149], [6.857, 2.132, 18.789], [8.847, 5.017, 12.327], [1.688, 5.069, 14.911], [9.19, 1.213, 14.184], [9.387, 4.298, 14.805], [6.582, 7.122, 17.965], [7.391, 4.395, 10.877], [6.091, 9.949, 12.452]]}, "notes_on_the_results": {"known_limit": "Where our DFT code holds a lanthanide's 4f shell in the core, it uses pslibrary's PAW files with an added f projector. That projector was set by agreement with VASP, so a repeat in VASP isn't wholly independent. "}, "run_times": ["melt and quench of 2 cells with the learned potential PET-MAD, 64 runs (153 atoms): 1,889 to 3,567 s each on 4 vCPUs (AMD EPYC, Intel Xeon).", "r²SCAN relaxation in our DFT code, 128 runs (153 atoms): 100 to 646 s each on 16 vCPUs (AMD EPYC, Intel Xeon).", "HSE06 single point in our DFT code, 4 runs (153 atoms): 414 to 759 s each on 16 vCPUs (AMD EPYC)."]}